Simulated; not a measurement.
{"formula": "Pt5AgZn6", "space_group": "Cmmm", "property": "optical response and colour of a metal", "method": {"name": "r²SCAN", "program": "dft", "known_error": "In our tests on 21 metals, its reflectance near 633 nm missed the measured one by 4 percentage points in the median, but by 19 to 28 in copper, TiN and AuAl₂, and in an earlier test by 38 in VN."}, "notes": ["The spectrum is that of independent particles, without local fields or spin–orbit coupling. The free electrons' damping isn't calculated, but taken as 0.1 eV. The transitions between bands are smeared by 0.1 eV, and their lifetimes, which would smooth peaks and dips, are left out.", "A reflectance is a flat surface's at normal incidence, and the colour is that of its mirror reflection in daylight. They and ε are means over polarisations. The film is free-standing and has that mean ε, and the sunlight is AM1.5G. The sphere is far smaller than the wavelength, and a value for a range is a mean over photon energy.", "The lowest plasmon is taken as the first energy at which ε₁ rises through zero with an ε₂ under 2, or under 5 if that zero is sharp. The strongest peak of energy loss can lie far higher. Over 8 eV ε₁ often grazes zero, so the plasmon can be many eV wide, and another zero could have counted. Its energy hasn't been tested against measurement."], "structure": {"cell": {"a": 4.029, "b": 12.069, "c": 7.08}, "sites": [["Pt", "2a", 0, 0, 0], ["Pt", "4i", 0, 0.334, 0], ["Pt", "4j", 0, 0.3346, 0.5], ["Ag", "2d", 0, 0, 0.5], ["Zn", "4l", 0, 0.5, 0.2436], ["Zn", "8n", 0, 0.1696, 0.2465]], "relaxed_in": "r²SCAN", "starting_structure": "a calculated one from the Alexandria database"}, "values": {"unscreened_plasma_energy_of_free_electrons_eV": 6.94, "least_unscreened_plasma_energy_over_polarisations_eV": 6.07, "polarisation_of_plasmon_and_onset": "along c", "lowest_plasmon_eV": 15.48, "interband_onset_eV": null, "reflectance_percent": {"450 nm": 47, "550 nm": 56, "633 nm": 62, "650 nm": 63}, "permittivity_at_633_nm": {"ε1": -6.9, "ε2": 12}, "interband_ε2": {"0.5 eV": 33, "0.75 eV": 21, "1 eV": 20, "1.25 eV": 17, "1.5 eV": 13, "2 eV": 11, "3 eV": 9.7, "5 eV": 7.1}, "plasmonic_quality_−ε1/ε2_at_633_nm": 0.58, "colour_CIELAB": {"L*": 80, "a*": 1, "b*": 9, "C*": 9}, "sunlight_absorbed_by_an_opaque_piece_percent": 33, "daylight_through_a_10_nm_film_percent": 35, "width_of_hyperbolic_range_eV": 0.0, "absorption_of_a_small_sphere_in_water_um2_per_um3": {"400 to 700 nm": 22, "700 to 1350 nm": 5.0}, "mean_interband_ε2_from_800_to_2500_nm": 20}, "ground_state": {"method": "r²SCAN", "program": "dft", "energy_above_hull_meV_per_atom": 18, "magnetic_order": "none"}, "notes_on_the_results": {"notes": ["The free electrons' plasma energy is 6.94 eV (6.1 along a, 6.1 along b and 8.4 along c). The plasmon is given for light polarised along c, where the crystal conducts best. That polarisation's ε₁ first rises through zero at 7.31 eV, but with an ε₂ of 4.3 that is too damped to count as a plasmon. With such a loss a zero counts only if its width is under a fifth of its energy, and this one's width is more than that energy. The lowest zero that is sharp, or has little loss, is the plasmon at 15.48 eV.", "For light polarised along c, the ε₂ of the transitions between bands is already over 1 at 0.3 eV, the lowest energy that is looked at, so no onset is given. A clear window, in which it stays under 1 just above the plasmon, is looked for only where the plasmon lies under 5 eV.", "At 633 nm, by axis, ε is −2.9 + 14i along a, −3.2 + 14i along b and −14 + 7.8i along c. Depending on the polarisation, it reflects 52% along a, 53% along b and 79% along c, a contrast of 27 points.", "The absorption of a small sphere of it in water has no strong, clear peak between 0.5 and 5 eV, but rises to 59 μm² per μm³ by 5 eV. The sphere's plasmon needs ε₁ near −3.5 and a small ε₂.", "From 3.67 eV to 5.17 eV, ε₁ is negative for one polarisation and positive for another, and that is the widest of several such stretches. But to count as hyperbolic it has to be larger in size than ε₂ in both, and no such range is 0.05 eV wide. Within that stretch it comes nearest at 4.56 eV, where ε is 1.6 + 7.9i along a, 0.86 + 7.9i along b and −1.5 + 6.1i along c."]}, "run_times": {"this_property": ["r²SCAN single point with independent-particle optics (12 atoms, 384 k-points, 172 bands, k·p interpolation between the k-points): 4.6 min on 4 vCPUs (AMD EPYC)."]}}